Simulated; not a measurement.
{"formula": "Al2Te5", "space_group": "I4/m", "property": "electric field gradients and quadrupole couplings", "method": {"name": "r²SCAN+rVV10", "program": "dft", "known_error": "In our tests on 74 crystals, 83 quadrupole couplings of various elements lay typically 10% from the measured ones, and within 25% four times in five, though small ones can be far off."}, "notes": ["The gradients are for atoms at rest. Vzz is the tensor's principal value of largest size. A coupling is the size of eQVzz/h, for the isotope's tabulated quadrupole moment Q (Stone, IAEA, INDC(NDS)-0833, 2021). A site's number counts its element's sites in the structure's order.", "Spin–orbit coupling is left out, which can move the gradients at and beside Te. In our tests it moved some heavy elements' by next to nothing, and Bi's in Bi₂Se₃ by over half.", "The remaining notes are on the crystal's structure and ground state.", "The gap in r²SCAN+rVV10 is typically 20 to 30% too narrow, by our tests.", "With spin–orbit coupling a gap in r²SCAN+rVV10 is usually too narrow, so it needn't be nearer the real one than the gap without."], "structure": {"cell": {"a": 8.051, "c": 6.874}, "sites": [["Al", "4d", 0, 0.5, 0.25], ["Te", "2a", 0, 0, 0], ["Te", "8h", 0.1827, 0.3299, 0]], "relaxed_in": "r²SCAN+rVV10", "starting_structure": "a calculated one from the Alexandria database"}, "values": {"sites": {"Al": {"Vzz_1e21_V_per_m2": -0.42, "asymmetry": 0.0, "Vzz_axis": "along c", "isotope": "27Al", "quadrupole_coupling_size_MHz": 1.47, "highest_NQR_line_MHz": 0.442}, "Te1": {"Vzz_1e21_V_per_m2": -111, "asymmetry": 0.0}, "Te2": {"Vzz_1e21_V_per_m2": -15.5, "asymmetry": 0.51}}}, "ground_state": {"method": "r²SCAN+rVV10", "program": "dft", "energy_above_hull_meV_per_atom": 0, "magnetic_order": "none"}, "notes_on_the_results": {"notes": ["By Löwdin's projections, Al's p orbital along the axis of Vzz holds 0.60 electrons, and the two across it 0.62 each on average. These counts move charge from anions to cations, so they compare only between sites with like neighbours, and to about 0.03 electron. In our tests an imbalance of under 0.2 electron followed the gradient poorly."]}, "run_times": {"this_property": ["r²SCAN+rVV10 single point with electric field gradients (7 atoms, 192 k-points): 18 s on 4 vCPUs (AMD EPYC).", "r²SCAN+rVV10 single point (7 atoms, 192 k-points): 18 s on 4 vCPUs (AMD EPYC).", "Together these used 2.4 vCPU-minutes."]}}